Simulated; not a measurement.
{"formula": "CuSbSe3", "space_group": "Cmc2_1", "property": "optical response and colour of a metal", "method": {"name": "r²SCAN+rVV10", "program": "dft", "known_error": "In our tests on 21 metals, its reflectance near 633 nm missed the measured one by 4 percentage points in the median, but by 19 to 28 in copper, TiN and AuAl₂, and in an earlier test by 38 in VN."}, "notes": ["The spectrum is that of independent particles, without local fields or spin–orbit coupling. The free electrons' damping isn't calculated, but taken as 0.1 eV. The transitions between bands are smeared by 0.1 eV, and their lifetimes, which would smooth peaks and dips, are left out.", "A reflectance is a flat surface's at normal incidence, and the colour is that of its mirror reflection in daylight. They and ε are means over polarisations. The film is free-standing and has that mean ε, and the sunlight is AM1.5G. The sphere is far smaller than the wavelength, and a value for a range is a mean over photon energy. The dip is the lowest clear local minimum from 390 to 750 nm, and its place is only rough.", "r²SCAN+rVV10 puts the filled d bands of Cu too high, so any transitions from them begin too low, in a true metal by some tenths of an eV. Local fields would change ε most for light polarised perpendicular to its layers.", "The lowest plasmon is taken as the first energy at which ε₁ rises through zero with an ε₂ under 2, or under 5 if that zero is sharp. The strongest peak of energy loss can lie far higher. Over 8 eV ε₁ often grazes zero, so the plasmon can be many eV wide, and another zero could have counted. Its energy hasn't been tested against measurement."], "values": {"unscreened_plasma_energy_of_free_electrons_eV": 2.32, "least_unscreened_plasma_energy_over_polarisations_eV": 1.51, "polarisation_of_plasmon_and_onset": "along b", "lowest_plasmon_eV": 18.21, "interband_onset_eV": null, "reflectance_percent": {"450 nm": 31, "550 nm": 25, "633 nm": 36, "650 nm": 38}, "permittivity_at_633_nm": {"ε1": 1.3, "ε2": 7.9}, "dip_in_reflectance": {"wavelength_nm": 550, "reflectance_percent": 25}, "interband_ε2": {"0.5 eV": 44, "0.75 eV": 28, "1 eV": 21, "1.25 eV": 14, "1.5 eV": 10, "2 eV": 7.3, "3 eV": 8.0, "5 eV": 9.4}, "colour_CIELAB": {"L*": 60, "a*": 10, "b*": -5, "C*": 11}, "sunlight_absorbed_by_an_opaque_piece_percent": 58, "daylight_through_a_10_nm_film_percent": 55, "width_of_hyperbolic_range_eV": 0.0, "absorption_of_a_small_sphere_in_water_um2_per_um3": {"400 to 700 nm": 15, "700 to 1350 nm": 9.9}, "mean_interband_ε2_from_800_to_2500_nm": 22}, "structure": {"cell": {"a": 3.944, "b": 19.008, "c": 6.406}, "sites": [["Cu", "4a", 0, 0.1211, 0], ["Sb", "4a", 0, 0.3461, 0.0398], ["Se", "4a", 0, 0.0818, 0.3448], ["Se", "4a", 0, 0.2237, 0.7892], ["Se", "4a", 0, 0.4332, 0.3574]], "relaxed_in": "r²SCAN+rVV10", "starting_structure": "a calculated one from the Alexandria database"}, "ground_state": {"method": "r²SCAN+rVV10", "program": "dft", "energy_above_hull_meV_per_atom": 107, "magnetic_order": "none"}, "notes_on_the_results": {"notes": ["The free electrons' plasma energy is 2.32 eV (2.5 along a, 2.7 along b and 1.5 along c). The plasmon is given for light polarised along b, where the crystal conducts best. That polarisation's ε₁ first rises through zero at 1.55 eV, but with an ε₂ of 9.4 that is too damped to count as a plasmon. The lowest zero that is sharp, or has little loss, is the plasmon at 18.21 eV.", "Up to 8 eV, the mean ε₂ of the transitions between bands has a local peak of 12 at 4.0 eV. For light polarised along b, the ε₂ of the transitions between bands is already over 1 at 0.3 eV, the lowest energy that is looked at, so no onset is given. A clear window, in which it stays under 1 just above the plasmon, is looked for only where the plasmon lies under 5 eV.", "Between 0.5 and 5 eV, a small sphere of it in water absorbs with its most prominent peak at 2.00 eV, where its cross-section for each volume is 20 μm² per μm³ and ε is 0.67 + 6.3i for the polarisation that absorbs most. By 5 eV that cross-section has risen further, to 52. The sphere's plasmon needs ε₁ near −3.5 and a small ε₂.", "From 0.3 eV, the lowest energy that is looked at, to 1.55 eV, ε₁ is negative for one polarisation and positive for another, and that is the widest of several such stretches. But to count as hyperbolic it has to be larger in size than ε₂ in both, and no such range is 0.05 eV wide. Within that stretch it comes nearest at 0.72 eV, where ε is −17 + 31i along a, −8.0 + 36i along b and 12 + 26i along c."]}, "run_times": {"this_property": ["r²SCAN+rVV10 single point with independent-particle optics (10 atoms, 288 k-points, 151 bands, k·p interpolation between the k-points): 32 s on 16 vCPUs (AMD EPYC)."]}}